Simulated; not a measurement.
{"formula": "BAs", "crystal": "BAs", "space_group": "F-43m", "property": "how much a point defect lowers the lattice thermal conductivity", "of": {"defect": "Mg between the atoms", "charge": 2, "unpaired_electrons": 0, "masses_amu": {"Mg": 24.3}, "1e20_per_cm3_as_percent_of_the_atoms": 0.14}, "series": ["Defects between the atoms in BAs, at a charge of +2, as scatterers of heat", "Mg between the atoms in BAs, at each charge, as a scatterer of heat", "Mg between the atoms in different crystals, at a charge of +2, as a scatterer of heat"], "method": {"programs": "VASP 6.6.1 for the forces, phono3py 4.13 for three-phonon scattering and the Boltzmann equation, FourPhonon 1.3 for four-phonon scattering, and our own scripts for the sum over the three lowest branches, isotope scattering (by Tamura's formula), relaxations, force constants and T-matrix", "steps": ["The defect's spin and starting structure were taken from a separate search of ours in VASP, among several structures. By that search's energies in r²SCAN, set against HSE06's band edges, this is its stable charge for Fermi levels from 0 to 1.59 eV above the valence-band top, in a gap of 1.83 eV.", "It was relaxed in r²SCAN in supercells of 64 and 216 sites, and from r²SCAN's structure in HSE06 and in PBEsol in 64, each at that method's own lattice constants, in a uniform background charge. Since one k-point can distort a defect in the small supercell, r²SCAN relaxed it there with 4 symmetric ones, and the force that one alone then leaves was taken out of the other two methods' relaxations. Its distances and stretching constants are given for the large supercell in r²SCAN, and for the small one in the other two.", "In each of those, force constants were calculated for the guest and its first neighbours, and for any far-moved or spin-bearing atoms and their neighbours, by moves of ±0.02 Å, with symmetry used for equivalent atoms. HSE06 and PBEsol take the change from the small supercell to the large one from r²SCAN. Further out, to about 9 Å, the change in the force constants comes from the defect's strain and the pure crystal's third-order constants.", "Each phonon's rate of scattering is the T-matrix's, which holds to all orders for one defect in an endless crystal (after Mingo and others, 2010). It's averaged over the defect's orientations, multiplied by the concentration, and added to the phonon's other rates. A rate that is given for a frequency is a weighted mean over the phonons within about 12% of it, each scaled to it as the fourth power (or within about 20% and as the square, for the pure crystal's). So near a sharp resonance it can be far from the rate at that very frequency. Mass and bonds interfere, so their separate parts don't add up to the whole. A resonance here is a frequency at which one scattering channel's phase shift rises through an odd multiple of π/2, where that channel scatters as strongly as it can. It may be sharp or very broad, and is counted only if the shift goes on by at least 0.1π before it falls back. The shifts are found with the crystal's spectrum smoothed over about 0.2% of its highest frequency, so a resonance that needs a sharper feature of that spectrum, such as a flat band's edge, isn't counted. In 200 tests on coarser grids of frequencies and wavevectors, 96% gave the same result within 3%. In the others the lowest resonance moved by up to 60%, or was found on only one grid.", "The pure crystal was relaxed in each method, at 0 K and with no thermal expansion. HSE06's was relaxed in r²SCAN with the hybrid's change in the forces and stress added, as found in a supercell of 64 atoms.", "Its harmonic force constants come from moving each atom by ±0.02 Å, in r²SCAN in a supercell of 216 atoms. HSE06's and PBEsol's are those, plus the method's own difference from r²SCAN in 64 atoms. Each supercell has one k-point, away from Γ, and a cutoff of 420 eV. The dipoles' long-range part has VASP's Born charges in PBEsol, and the electronic permittivity in r²SCAN from our DFT code.", "Its third- and fourth-order constants were fitted to the forces in small, randomly shaken supercells, in r²SCAN and in PBEsol. HSE06 has no fit of its own. It takes r²SCAN's, with the third order multiplied by 1.04, the ratio of the two methods' cubic forces in one shaken supercell.", "The conductivity is the lattice's alone, with three-phonon, four-phonon and natural isotope scattering, and is a mean over directions unless one is named. Relaxation times were summed over a mesh of 29,791 wavevectors, except in the three lowest branches, which our own script summed over 6,000 distinct ones that crowd towards Γ. There the three- and four-phonon rates are interpolated, with the three-phonon ones near Γ calculated on meshes two and four times as fine. For longer waves than were calculated, both are taken to fall as the square of the frequency. What the full solution of the Boltzmann equation adds to the relaxation times' result was taken from a mesh of 9,261 wavevectors, and the tunnelling between branches was added."], "known_error": "This method missed our pass mark against measurements at 300 K. For 11 impurities that give few free carriers, r²SCAN's added thermal resistivity is typically off by a factor of 1.6, either way, where the mark was 1.5. The worst three are off by 2.5 to 3, and the conductivity itself typically by 22%. Of 21 pairs of their samples that differ clearly, 15 are in the right order. A twelfth impurity gave no result. No interstitial is in that check. It's much worse for dopants that give free carriers. For five in Si, 3C-SiC and GaN, the measured added resistivity is typically four times r²SCAN's, and can be far more, probably because the carriers' own scattering is left out. So these values aren't those of a crystal with that many free carriers. The change in the force constants is cut off beyond the nearest atoms, in every method alike. Against r²SCAN's own forces for a frozen sound wave, on ten dopants, that put the bonds' part of the scattering off by about 10% in the middle of the acoustic band, and by a typical factor of 1.5 (2.7 at worst) at the lowest frequencies tested, either way. Against published calculations of 12 defects, r²SCAN's added resistivity is within 40% for nine. For three shallow dopants it's about two to four times smaller than theirs, which we haven't explained."}, "results": {"r²SCAN": {"mean_conductivity_at_300_K_without_free_carriers_W_per_m_K": {"pure": 1450, "1e17 per cm³": 1410, "1e18 per cm³": 1160, "1e19 per cm³": 515, "1e20 per cm³": 161, "1e21 per cm³": 65.9}, "defects_per_cm3_that_lower_it_by": {"a tenth": 4.2e+17, "half": 4.8e+18}, "with_1e20_defects_per_cm3": {"fall_at_300_K_percent": 89, "added_thermal_resistivity_at_300_K_m_K_per_kW": 5.5, "conductivity_at_300_K_with_part_of_the_scattering_W_per_m_K": {"the change of the bonds alone, as if the guest had no mass": 174}, "other_conductivities_W_per_m_K": {"at 200 K": {"pure": 2620, "with_defects": 233}, "at 400 K": {"pure": 882, "with_defects": 131}, "at 600 K": {"pure": 435, "with_defects": 101}, "with boundaries that limit free paths to 20 nm, at 300 K": {"pure": 24.7, "with_defects": 17.3}, "with boundaries that limit free paths to 100 nm, at 300 K": {"pure": 111, "with_defects": 44.0}, "with boundaries that limit free paths to 1000 nm, at 300 K": {"pure": 617, "with_defects": 94.4}}, "below_which_half_of_the_heat_is_carried_by_relaxation_times_at_300_K": {"frequency_THz": {"pure": 5.7}, "free_path_nm": {"pure": 870}}, "mean_scattering_rates_of_phonons_at_300_K_per_ns": {"1.5 THz": {"by_the_defects": 0.13, "by_their_bonds_alone": 0.1, "in_the_pure_crystal": 3.8}, "2 THz": {"by_the_defects": 0.46, "by_their_bonds_alone": 0.36, "in_the_pure_crystal": 7.9}, "3 THz": {"by_the_defects": 3.2, "by_their_bonds_alone": 2.3, "in_the_pure_crystal": 8.1}, "4 THz": {"by_the_defects": 18, "by_their_bonds_alone": 13, "in_the_pure_crystal": 4.7}, "6 THz": {"by_the_defects": 96, "by_their_bonds_alone": 88, "in_the_pure_crystal": 3.8}, "8 THz": {"by_the_defects": 88, "by_their_bonds_alone": 84, "in_the_pure_crystal": 9.2}}}, "lowest_resonance": {"frequency_THz": 7.9}, "the_guest's_neighbours": [{"to": "4 B", "distance_Å": 2.18, "stretching_constant_eV_per_Å2": 6.5}, {"to": "6 As", "distance_Å": 2.52, "stretching_constant_eV_per_Å2": 5.5}], "principal_stiffnesses_against_moving_that_atom_alone_eV_per_Å2": {"Mg": [16.0, 16.0, 16.0]}}, "HSE06": {"mean_conductivity_at_300_K_without_free_carriers_W_per_m_K": {"pure": 1620, "1e17 per cm³": 1570, "1e18 per cm³": 1270, "1e19 per cm³": 552, "1e20 per cm³": 173, "1e21 per cm³": 71.1}, "defects_per_cm3_that_lower_it_by": {"a tenth": 3.8e+17, "half": 4.4e+18}, "with_1e20_defects_per_cm3": {"fall_at_300_K_percent": 89, "added_thermal_resistivity_at_300_K_m_K_per_kW": 5.1, "conductivity_at_300_K_with_part_of_the_scattering_W_per_m_K": {"the change of the bonds alone, as if the guest had no mass": 187}, "other_conductivities_W_per_m_K": {"at 200 K": {"pure": 2810, "with_defects": 253}, "at 400 K": {"pure": 1010, "with_defects": 141}, "at 600 K": {"pure": 505, "with_defects": 109}, "with boundaries that limit free paths to 20 nm, at 300 K": {"pure": 25.3, "with_defects": 17.8}, "with boundaries that limit free paths to 100 nm, at 300 K": {"pure": 114, "with_defects": 45.5}, "with boundaries that limit free paths to 1000 nm, at 300 K": {"pure": 657, "with_defects": 99.8}}, "below_which_half_of_the_heat_is_carried_by_relaxation_times_at_300_K": {"frequency_THz": {"pure": 5.8}, "free_path_nm": {"pure": 960}}, "mean_scattering_rates_of_phonons_at_300_K_per_ns": {"1.5 THz": {"by_the_defects": 0.12, "by_their_bonds_alone": 0.091, "in_the_pure_crystal": 3.2}, "2 THz": {"by_the_defects": 0.41, "by_their_bonds_alone": 0.31, "in_the_pure_crystal": 6.8}, "3 THz": {"by_the_defects": 2.8, "by_their_bonds_alone": 2.0, "in_the_pure_crystal": 7.6}, "4 THz": {"by_the_defects": 16, "by_their_bonds_alone": 12, "in_the_pure_crystal": 4.7}, "6 THz": {"by_the_defects": 93, "by_their_bonds_alone": 85, "in_the_pure_crystal": 3.5}, "8 THz": {"by_the_defects": 94, "by_their_bonds_alone": 89, "in_the_pure_crystal": 8.4}}}, "lowest_resonance": {"frequency_THz": 8.0}, "the_guest's_neighbours": [{"to": "4 B", "distance_Å": 2.16, "stretching_constant_eV_per_Å2": 6.7}, {"to": "6 As", "distance_Å": 2.5, "stretching_constant_eV_per_Å2": 5.8}], "principal_stiffnesses_against_moving_that_atom_alone_eV_per_Å2": {"Mg": [16.5, 16.5, 16.5]}}, "PBEsol": {"mean_conductivity_at_300_K_without_free_carriers_W_per_m_K": {"pure": 1250, "1e17 per cm³": 1220, "1e18 per cm³": 1020, "1e19 per cm³": 483, "1e20 per cm³": 159, "1e21 per cm³": 66.2}, "defects_per_cm3_that_lower_it_by": {"a tenth": 4.8e+17, "half": 5.6e+18}, "with_1e20_defects_per_cm3": {"fall_at_300_K_percent": 87, "added_thermal_resistivity_at_300_K_m_K_per_kW": 5.5, "conductivity_at_300_K_with_part_of_the_scattering_W_per_m_K": {"the change of the bonds alone, as if the guest had no mass": 170}, "other_conductivities_W_per_m_K": {"at 200 K": {"pure": 2250, "with_defects": 234}, "at 400 K": {"pure": 770, "with_defects": 128}, "at 600 K": {"pure": 382, "with_defects": 98.0}, "with boundaries that limit free paths to 20 nm, at 300 K": {"pure": 24.3, "with_defects": 16.9}, "with boundaries that limit free paths to 100 nm, at 300 K": {"pure": 108, "with_defects": 42.5}, "with boundaries that limit free paths to 1000 nm, at 300 K": {"pure": 569, "with_defects": 90.8}}, "below_which_half_of_the_heat_is_carried_by_relaxation_times_at_300_K": {"frequency_THz": {"pure": 5.4}, "free_path_nm": {"pure": 840}}, "mean_scattering_rates_of_phonons_at_300_K_per_ns": {"1.5 THz": {"by_the_defects": 0.15, "by_their_bonds_alone": 0.12, "in_the_pure_crystal": 3.5}, "2 THz": {"by_the_defects": 0.53, "by_their_bonds_alone": 0.41, "in_the_pure_crystal": 7.3}, "3 THz": {"by_the_defects": 3.9, "by_their_bonds_alone": 2.8, "in_the_pure_crystal": 6.9}, "4 THz": {"by_the_defects": 27, "by_their_bonds_alone": 21, "in_the_pure_crystal": 4.9}, "6 THz": {"by_the_defects": 110, "by_their_bonds_alone": 100, "in_the_pure_crystal": 4.0}, "8 THz": {"by_the_defects": 73, "by_their_bonds_alone": 74, "in_the_pure_crystal": 11}}}, "lowest_resonance": {"frequency_THz": 7.6}, "the_guest's_neighbours": [{"to": "4 B", "distance_Å": 2.17, "stretching_constant_eV_per_Å2": 6.5}, {"to": "6 As", "distance_Å": 2.51, "stretching_constant_eV_per_Å2": 5.6}], "principal_stiffnesses_against_moving_that_atom_alone_eV_per_Å2": {"Mg": [15.9, 15.9, 15.9]}}}, "agreement": "At 300 K, 1e20 of these defects per cm³ lower the mean conductivity by 89% in r²SCAN, 89% in HSE06 and 87% in PBEsol. So the methods agree closely on the added resistivity, whose largest value is 1.07 times the smallest. The lowest resonance is at 7.9 THz in r²SCAN, 8.0 THz in HSE06 and 7.6 THz in PBEsol.", "structure": {"host": {"cell_in_Å": {"r²SCAN": {"a": 4.787}, "HSE06": {"a": 4.768}, "PBEsol": {"a": 4.778}}, "sites_in_r²SCAN": [["B", "4a", 0.0, 0.0, 0.0], ["As", "4c", 0.25, 0.25, 0.25]], "starting_structure": "a measured one from the Crystallography Open Database"}, "the_guest's_place_in_r²SCAN_as_fractions_of_the_cell": [0.25, 0.25, 0.75], "nearby_atoms_in_r²SCAN_in_Å_from_the_guest_with_x_along_a_and_y_in_the_plane_of_a_and_b": [["Mg", 0.0, 0.0, 0.0], ["B", -1.26, -1.26, 1.26], ["B", 1.26, 1.26, 1.25], ["B", -1.25, 1.26, -1.26], ["B", 1.26, -1.25, -1.26], ["As", 0.0, 0.0, 2.52], ["As", -2.52, 0.0, 0.0], ["As", 0.0, 2.52, 0.0], ["As", 0.0, -2.52, 0.0], ["As", 2.52, 0.0, 0.0], ["As", 0.0, 0.0, -2.52]]}, "notes": {"on all the methods": ["These values are for this defect alone, spread at random, with no clusters or precipitates. The higher concentrations may be far more than the crystal can dissolve.", "A charged defect comes with free carriers or with other defects that balance its charge, and their own scattering is left out, as is any heat that carriers conduct. For a shallow dopant, the free carriers can scatter more than the dopant does.", "Spin–orbit coupling is left out.", "In r²SCAN, the added resistivity at 1e20 per cm³ changes by 3.6% without the finest mesh of wavevectors, by relaxation times.", "In the small supercell, one k-point leaves a force of up to 0.11 eV/Å in r²SCAN on the structure that was relaxed with several. So the defect feels its periodic images strongly there, and the other methods' differences from r²SCAN are less sure.", "The pure crystal's own force constants and scattering rates were calculated once beforehand, in 80 core-hours, which the runs below leave out.", "VASP prints its BRMIX warning once in a charged cell's first, rough run, since that starts from neutral atoms' density. That one is harmless."]}, "run_times": ["r²SCAN relaxation in VASP, 2 runs (65 to 217 atoms): 138 to 565 s each on 32 vCPUs (AMD EPYC, Intel Xeon).", "r²SCAN relaxation in VASP (65 atoms): 47 s on 16 vCPUs (AMD EPYC).", "r²SCAN force constants in VASP (65 atoms): 425 s on 16 vCPUs (AMD EPYC).", "the change in the force constants, and the supercell's stability, 4 runs: 1 to 2 s each on 4 vCPUs (AMD EPYC, Intel Xeon).", "r²SCAN force constants in VASP, 2 runs (217 atoms): 763 to 2,086 s each on 32 vCPUs (AMD EPYC).", "the T-matrix, and the Boltzmann equation in phono3py, 3 runs: 268 to 498 s each on 16 vCPUs (AMD EPYC, Intel Xeon).", "the scattering's phase shifts, for any resonances, 3 runs: 90 to 95 s each on 16 vCPUs (AMD EPYC).", "HSE06 relaxation in VASP (65 atoms): 407 s on 16 vCPUs (AMD EPYC).", "HSE06 force constants in VASP (65 atoms): 1,034 s on 16 vCPUs (AMD EPYC).", "PBEsol relaxation in VASP (65 atoms): 36 s on 16 vCPUs (AMD EPYC).", "PBEsol force constants in VASP (65 atoms): 131 s on 16 vCPUs (AMD EPYC)."]}